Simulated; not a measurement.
{"formula": "La2Ni3As4", "space_group": "P-4m2", "property": "optical response and colour of a metal", "method": {"name": "r²SCAN", "program": "dft", "known_error": "In our tests on 21 metals, its reflectance near 633 nm missed the measured one by 4 percentage points in the median, but by 19 to 28 in copper, TiN and AuAl₂, and in an earlier test by 38 in VN."}, "notes": ["The spectrum is that of independent particles, without local fields or spin–orbit coupling. The free electrons' damping isn't calculated, but taken as 0.1 eV. The transitions between bands are smeared by 0.1 eV, and their lifetimes, which would smooth peaks and dips, are left out.", "A reflectance is a flat surface's at normal incidence, and the colour is that of its mirror reflection in daylight. They and ε are means over polarisations. The film is free-standing and has that mean ε, and the sunlight is AM1.5G. The sphere is far smaller than the wavelength, and a value for a range is a mean over photon energy.", "r²SCAN misplaces the f levels of La, so the transitions from or to them are unreliable.", "The lowest plasmon is taken as the first energy at which ε₁ rises through zero with an ε₂ under 2, or under 5 if that zero is sharp. The strongest peak of energy loss can lie far higher. Over 8 eV ε₁ often grazes zero, so the plasmon can be many eV wide, and another zero could have counted. Its energy hasn't been tested against measurement."], "values": {"unscreened_plasma_energy_of_free_electrons_eV": 3.52, "least_unscreened_plasma_energy_over_polarisations_eV": 3.12, "polarisation_of_plasmon_and_onset": "across c", "lowest_plasmon_eV": 15.85, "interband_onset_eV": null, "reflectance_percent": {"450 nm": 39, "550 nm": 44, "633 nm": 50, "650 nm": 51}, "permittivity_at_633_nm": {"ε1": 0.18, "ε2": 14}, "interband_ε2": {"0.5 eV": 32, "0.75 eV": 28, "1 eV": 25, "1.25 eV": 19, "1.5 eV": 20, "2 eV": 14, "3 eV": 11, "5 eV": 11}, "colour_CIELAB": {"L*": 73, "a*": 4, "b*": 6, "C*": 7}, "sunlight_absorbed_by_an_opaque_piece_percent": 50, "daylight_through_a_10_nm_film_percent": 36, "width_of_hyperbolic_range_eV": 0.0, "absorption_of_a_small_sphere_in_water_um2_per_um3": {"400 to 700 nm": 17, "700 to 1350 nm": 6.6}, "mean_interband_ε2_from_800_to_2500_nm": 24}, "structure": {"cell": {"a": 4.149, "c": 9.754}, "sites": [["La", "2g", 0, 0.5, 0.2634], ["Ni", "1a", 0, 0, 0], ["Ni", "1b", 0.5, 0.5, 0], ["Ni", "1c", 0.5, 0.5, 0.5], ["As", "2g", 0, 0.5, 0.6138], ["As", "2g", 0, 0.5, 0.8842]], "relaxed_in": "r²SCAN", "starting_structure": "a calculated one, made by putting other elements into a structure from the Materials Project or the Crystallography Open Database and relaxing it with the learned potential PET-OMat"}, "ground_state": {"method": "r²SCAN", "program": "dft", "energy_above_hull_meV_per_atom": 32, "magnetic_order": "none"}, "notes_on_the_results": {"notes": ["The free electrons' plasma energy is 3.52 eV (3.7 across c and 3.1 along c). The plasmon is given for light polarised across c, where the crystal conducts best. That polarisation's ε₁ first rises through zero at 1.09 eV, but with an ε₂ of 17 that is too damped to count as a plasmon. The lowest zero that is sharp, or has little loss, is the plasmon at 15.85 eV.", "Up to 8 eV, the mean ε₂ of the transitions between bands has a local peak of 11 at 4.9 eV. For light polarised across c, the ε₂ of the transitions between bands is already over 1 at 0.3 eV, the lowest energy that is looked at, so no onset is given. A clear window, in which it stays under 1 just above the plasmon, is looked for only where the plasmon lies under 5 eV.", "At 633 nm, by axis, ε is 4.6 + 14i across c and −8.6 + 14i along c. Depending on the polarisation, it reflects 44% across c and 63% along c, a contrast of 19 points.", "Between 0.5 and 5 eV, a small sphere of it in water absorbs with its most prominent peak at 3.68 eV, where its cross-section for each volume is 35 μm² per μm³ and ε is 1.1 + 8.3i for the polarisation that absorbs most. The sphere's plasmon needs ε₁ near −3.5 and a small ε₂.", "From 1.09 eV to 2.51 eV, ε₁ is negative for one polarisation and positive for another, and that is the widest of several such stretches. But to count as hyperbolic it has to be larger in size than ε₂ in both, and no such range is 0.05 eV wide. Within that stretch it comes nearest at 1.72 eV, where ε is 5.4 + 15i across c and −7.8 + 22i along c."]}, "run_times": {"this_property": ["r²SCAN single point with independent-particle optics (9 atoms, 384 k-points, 192-point k-mesh for the optics, 158 bands, k·p interpolation between the k-points): 2.0 min on 4 vCPUs (AMD EPYC)."]}}